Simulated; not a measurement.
{"formula": "MgP2O6", "space_group": "C2/c", "property": "point defect", "of": {"defect": "Al on Mg's site", "site": ["Mg", "4c", 0.25, 0.25, 0]}, "method": {"name": "HSE06 supercell at one k-point, with the atoms held where r²SCAN left them after a search in PBEsol, and corrected for its size", "program": "VASP 6.6.1, with our DFT code for the band gap and the permittivities, and pydefect 0.10.1 for the correction", "known_error": "Twenty donors' levels were 0.13 eV from measured ones on average, but the eight deeper than 0.1 eV were 0.3 off and the worst 1.2."}, "notes": ["Charges from +1 to −1 were calculated, in a supercell of 108 atoms whose images lie 10.0 Å apart. There, at one mean-value k-point, away from Γ, VASP relaxed twelve defect structures with PBEsol, and then, with r²SCAN, the best at each charge that the defect held. A relaxation stops, often at its first step in the second functional, once it is predicted to gain under 4 meV more in the first or 8 meV in the second, and that gain is counted. One that runs out of steps may have up to 50 meV left. The size correction (after Kumagai and Oba) uses a static permittivity of 4.6 to 6.0 by axis. Of two sites it is on the one that is lowest at a charge of +1, by 0.13 eV in PBEsol. Its other charges were started only there, and on another site its levels may differ.", "Only the nearest neighbours are listed, so longer bonds may be left out.", "The remaining notes are on the crystal's structure and ground state.", "The gap in r²SCAN is typically 20 to 30% too narrow, by our tests."], "caution": "Some of these results are doubtful; see the notes after them.", "values": {"host_band_gap_eV": 7.74, "stable_charges": null, "transition_levels": [{"charges": "+1/-1", "above_valence_band_eV": null, "below_conduction_band_eV": null}]}, "structure": {"cell": {"a": 11.749, "b": 8.261, "c": 9.982, "beta": 119.04}, "sites": [["Mg", "4c", 0.25, 0.25, 0], ["Mg", "4e", 0, 0.5526, 0.25], ["P", "8f", 0.0088, 0.2383, 0.4768], ["P", "8f", 0.1972, 0.0096, 0.6967], ["O", "8f", 0.0289, 0.3809, 0.4033], ["O", "8f", 0.0493, 0.2588, 0.9185], ["O", "8f", 0.0759, 0.1072, 0.1517], ["O", "8f", 0.1444, 0.146, 0.5665], ["O", "8f", 0.2016, 0.4191, 0.8246], ["O", "8f", 0.2333, 0.0795, 0.8474]], "relaxed_in": "r²SCAN", "starting_structure": "a calculated one from the Materials Project"}, "ground_state": {"method": "r²SCAN", "program": "our DFT code", "energy_above_hull_meV_per_atom": 0, "magnetic_order": "none"}, "notes_on_the_results": {"notes": ["VASP then ran HSE06 on three of the defect's structures and on the perfect cell, with the atoms held. Those are the states that were stable in r²SCAN or might become so, and the hybrid hasn't tested any other charge. The valence-band top is the perfect cell's highest level, moved by r²SCAN's step from its k-point to the true top, and the gap of 7.7 eV is HSE06's by our DFT code.", "The study in r²SCAN has these doubts. At a charge of −1, but for the move of the conduction-band bottom to HSE06's, electrons are bound hardly more deeply than in the perfect crystal, if at all, and may lie on the host. So that charge isn't counted. Whether a charge more negative than +1 is stable isn't known, since that turns on an energy that this method can't give. The hybrid ran only on its structures, so a level beside a charge of −1 isn't settled here either.", "As the Fermi level rises through the gap, the defect's charge seems to go from +1 to −1. (+1/−1) isn't settled, and came out 5.84 eV above the valence-band top and 1.90 eV below the conduction-band bottom. It takes more than one electron at once (negative U), and there the charge 0 lies 0.56 eV higher.", "Counting from the valence-band top, the study from r²SCAN's energies, in the same gap, has (+1/−1) at 5.77 eV. Not all of that study's levels are settled.", "At a charge of +1, it has 6 O at 1.91 to 1.94 Å, where Mg had 6 O at 2.01 to 2.09 Å. At a charge of −1, it has 6 O at 1.85 to 2.04 Å, where Mg had 6 O at 2.01 to 2.09 Å, and one O atom has moved 1.2 Å off its site.", "At a charge of −1 the extra electrons spread widely from each of the search's usual starting structures that settled in PBEsol, whose conduction band lies too low. So four distorted starting structures were relaxed again at a k-point where that band lies 0.53 eV higher. The lowest structure that kept those electrons localised was relaxed in r²SCAN at the usual k-point, and kept them there too.", "HSE06 often makes so wide a gap too narrow, by a few tenths of an eV or, in the widest, by over 2 eV, so levels may lie further from one edge or both than is given, and one just inside the true gap may be missed.", "Another form of this crystal is 2 meV per atom lower, so this one may be unstable to a distortion that this supercell can't hold."]}, "run_times": {"this_property": ["Our DFT code, r²SCAN single point (36 atoms, 30 k-points): 37 s on 4 vCPUs (AMD EPYC).", "Our DFT code, HSE06 single point with band energies (36 atoms, 16 k-points, bands at 1 k-point): 1.8 min on 16 vCPUs (AMD EPYC).", "Our DFT code, r²SCAN single point with band energies (36 atoms, 48 k-points, bands at 4 k-points): 10 s on 16 vCPUs (AMD EPYC).", "Our DFT code, r²SCAN DFPT Γ-point phonons, permittivity and Born charges with their ground state (36 atoms, 30 k-points, further k-points of its own for the field's response): 94 s on 16 vCPUs (AMD EPYC).", "pydefect, finite-size charge corrections, 14 runs: 2 to 3 s each on 4 vCPUs (AMD EPYC), summing to 34 s.", "Its runs, timed or not, include those on the perfect crystal, and the semilocal search for the defect's structures."]}}